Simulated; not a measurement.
{"material": "amorphous SiO₂/largely crystalline HfO₂ with an oxide layer of 75% Sm and 25% Ta", "family": "dipole layers between amorphous silica and largely crystalline hafnia", "design": {"dopant": "Sm", "codopant": "Ta", "share": 25}, "added_cations_1e14_per_cm2": {"Sm": 5.44, "Ta": 1.81}, "method": "Learned potentials made this structure. NEP89 quenched the two films, and PET-MAD relaxed them, and then, with every mass set to 25 u, melted the middle of the stack at 5000 K, held it at 3200 K for 4.5 ps, cooled it to 1400 K in 9 ps and then to 100 K, and relaxed it. r²SCAN in our DFT code at 500 eV (PAW, Γ point, dipole correction) then relaxed it for up to 12 steps, towards 0.12 eV/Å. Atoms tagged 0 stayed where the potentials put them, and those tagged 2 moved as one body. The undoped stacks' and crystalline oxides' values were calculated beforehand in our DFT code, with the same PAW files. A threshold shift is the vacuum step of a blank, which is the same stack with a layer of HfO₂, less this stack's. The learned potential is poor for open 4f shells, so it melted Y in place of Sm, and only the DFT relaxation tells the two apart. There Sm is trivalent, with its 4f electrons held in the core, so their levels are left out of the gap.", "check_against_measurements": "This method missed its check: for six elements, differences between mean shifts were 0.32 V off, where 0.25 was allowed and predicting no change gives 0.44. That supports a large change's direction, and not its size. The other quantities are unchecked. No measured shift was compared for Sm.", "limits": "There is no silicon channel, gate metal or fixed charge, and the layer was put at the interface by hand. The potentials have no explicit long-range electrostatics. PET-MAD's energies favour large dipoles more than r²SCAN's do, so it probably exaggerates differences between layers. The slab's free faces can set its gap. The melt's height is fixed by an assumed volume for each oxide, which the added thickness mostly repeats.", "note": "This is one small glass. Its step scatters from glass to glass by 0.6 to 1.2 V, depending on the layer, so only the mean of many is a prediction. A state's shares are as our DFT code divides it among the atoms, and another division would give other shares.", "caution": "Some of these results are doubtful; see the notes after them.", "zero_of_the_shifts": "The blank only adds HfO₂ to HfO₂, which should shift nothing, yet its vacuum step lies 0.26 ± 0.05 V from that of the stack with no layer, for an unknown cause. So the zero of these shifts is unsure by about that much, and those from the blank were mostly more negative than the measured ones.", "threshold_shift_of_all_cells_V": {"mean": -0.351, "standard_error": 0.07, "cells": 128, "mean_from_the_stack_with_no_layer": -0.087}, "r2SCAN": {"vacuum_step_hafnia_less_silica_eV": 0.085, "slab_gap_eV": 3.514, "highest_filled_state_shares": {"O": 0.95, "Si": 0.0, "Hf": 0.05, "Sm": 0.0, "Ta": 0.0}, "lowest_empty_state_shares": {"O": 0.47, "Si": 0.04, "Hf": 0.03, "Sm": 0.37, "Ta": 0.1}, "threshold_shift_V": -1.946, "largest_force_left_eV_per_angstrom": 0.271, "dopants": {"Sm": {"effective_coordination_number": 5.27, "oxygen_bond_angstrom": 2.328, "share_of_its_oxygens_on_Si": 0.46, "share_of_its_oxygens_on_Hf": 0.38}, "Ta": {"effective_coordination_number": 4.86, "oxygen_bond_angstrom": 1.936, "share_of_its_oxygens_on_Si": 0.45, "share_of_its_oxygens_on_Hf": 0.27}}, "Si_O_Si_bridges": 42, "oxygens_on_one_Si": 12, "O_O_bonds": 0}, "structure_from_the_learned_potentials": {"cell_angstrom": [10.5, 10.5, 29.0], "elements": "O O O O Si O Si O O O O O Si O O Si Si Si O Si Si O O O Si O Si O O Si O O O Si O O O O O Si Si O O Si O O O O O Si Si O O O O O O Si Si O Si O O O Si Si O O Si O O Si O Hf Hf O O O O O O O O O O O O Hf O O Hf Hf O O O Hf Hf O O Hf O Hf Hf O Hf Hf Hf Hf O O Hf O Hf O O O O O O O O O O Hf O O O O Hf Hf Hf Hf O O O O Hf O Hf O O Hf O O O Sm O O O Sm O Sm O O Ta O Sm O O O Ta O Sm O Sm O", "tags": "0100111100100001010001101111000100100000111011001000101111110001101011012121122222111221122212221112111211211122221211112111212221121222222121111111111111111111111111", "positions_angstrom": [[7.958, 3.794, 7.419], [6.337, 8.607, 9.789], [5.118, 6.359, 5.119], [9.864, 5.05, 5.868], [3.14, 9.107, 9.406], [0.541, 3.095, 9.366], [3.138, 3.821, 10.929], [7.29, 7.508, 12.285], [9.252, 0.925, 7.571], [0.346, 1.408, 5.438], [4.55, 3.236, 11.421], [6.62, 9.999, 7.433], [1.799, 3.466, 8.382], [5.679, 4.941, 7.208], [5.818, 0.955, 5.26], [3.282, 0.769, 15.318], [1.825, 1.175, 6.115], [6.835, 7.366, 10.739], [1.164, 7.209, 6.326], [4.845, 2.131, 5.811], [5.746, 4.946, 5.575], [6.356, 3.758, 9.513], [6.863, 2.064, 11.399], [1.703, 10.051, 6.121], [0.263, 3.361, 10.918], [5.758, 5.102, 14.636], [6.953, 4.318, 13.859], [6.804, 4.475, 12.18], [5.318, 7.782, 7.449], [0.31, 5.913, 6.9], [3.46, 8.271, 5.774], [1.794, 3.144, 11.606], [8.858, 8.914, 8.6], [5.643, 9.071, 8.382], [3.598, 7.686, 10.044], [2.117, 8.838, 8.2], [7.311, 4.863, 5.111], [4.976, 3.59, 5.059], [1.847, 2.175, 7.403], [2.095, 8.552, 6.601], [9.418, 7.517, 9.167], [0.13, 7.88, 10.238], [8.243, 0.49, 10.075], [9.296, 1.217, 5.941], [2.614, 3.944, 15.136], [3.096, 3.718, 9.305], [4.357, 10.012, 8.7], [9.771, 6.56, 7.926], [8.241, 6.791, 10.059], [6.4, 3.652, 7.892], [5.002, 7.804, 5.849], [8.697, 2.614, 5.365], [10.178, 4.767, 11.281], [8.28, 0.032, 5.392], [0.164, 10.466, 9.582], [10.394, 4.514, 20.284], [3.085, 5.395, 11.397], [9.213, 10.482, 8.874], [8.272, 1.313, 11.462], [4.041, 7.214, 12.785], [6.719, 10.214, 5.796], [3.318, 1.574, 5.537], [5.481, 2.404, 7.321], [9.765, 2.149, 11.498], [0.684, 9.404, 10.7], [8.514, 4.124, 5.923], [2.291, 9.728, 10.624], [6.064, 8.851, 5.171], [6.139, 3.462, 11.09], [5.575, 6.314, 10.727], [1.253, 4.799, 7.633], [4.09, 6.724, 11.251], [6.327, 2.54, 22.117], [8.458, 9.317, 19.854], [7.792, 2.538, 23.51], [9.891, 6.036, 18.227], [2.104, 1.327, 14.299], [1.074, 6.04, 22.12], [1.074, 9.545, 22.117], [1.077, 2.544, 22.127], [9.05, 9.554, 21.919], [3.838, 7.794, 23.876], [0.051, 0.41, 20.194], [1.955, 6.533, 19.275], [1.694, 9.387, 17.966], [6.644, 4.286, 23.939], [3.801, 9.555, 21.921], [1.106, 4.677, 18.726], [5.406, 1.094, 20.272], [3.836, 4.292, 23.887], [5.214, 7.789, 22.411], [7.796, 6.037, 23.509], [9.402, 9.338, 18.086], [1.399, 7.793, 23.929], [9.052, 2.541, 21.928], [5.208, 0.791, 22.409], [6.406, 7.668, 17.641], [2.741, 1.601, 16.651], [5.245, 8.341, 16.143], [10.458, 0.793, 22.412], [5.043, 7.724, 20.403], [0.493, 7.893, 18.447], [4.653, 9.63, 19.709], [6.649, 7.788, 23.935], [4.002, 6.114, 19.621], [8.73, 0.847, 17.402], [7.797, 9.542, 23.506], [3.76, 2.624, 19.622], [7.749, 7.112, 16.277], [4.748, 4.313, 20.35], [2.546, 6.04, 23.506], [6.324, 9.54, 22.121], [2.545, 2.542, 23.514], [9.084, 4.292, 23.883], [1.729, 2.718, 19.202], [1.392, 0.79, 23.938], [10.385, 2.648, 14.606], [3.183, 0.57, 19.426], [3.027, 9.689, 15.359], [7.674, 7.425, 19.405], [9.083, 0.79, 23.884], [10.059, 7.872, 20.285], [3.525, 6.469, 15.598], [8.729, 5.772, 19.916], [6.641, 0.791, 23.935], [7.814, 2.546, 17.517], [3.834, 0.793, 23.883], [1.396, 4.294, 23.941], [10.461, 7.793, 22.407], [6.871, 2.504, 19.275], [1.284, 0.726, 18.766], [10.46, 4.29, 22.415], [6.431, 9.467, 18.753], [9.051, 6.043, 21.923], [9.088, 7.794, 23.876], [3.804, 6.038, 21.923], [2.545, 9.545, 23.504], [3.801, 2.545, 21.929], [5.208, 4.287, 22.414], [5.355, 5.977, 18.026], [6.325, 6.036, 22.124], [3.063, 8.177, 16.59], [7.526, 4.27, 19.798], [8.078, 0.813, 19.35], [3.963, 8.258, 18.366], [2.419, 5.8, 13.93], [4.834, 1.177, 15.017], [0.499, 4.188, 16.827], [5.161, 2.765, 18.171], [9.262, 6.247, 12.449], [6.09, 9.701, 13.628], [9.684, 6.013, 15.925], [3.158, 4.524, 18.349], [6.922, 2.735, 14.181], [1.264, 2.746, 15.813], [0.142, 1.405, 17.106], [4.523, 4.468, 16.578], [8.331, 0.681, 12.952], [8.351, 5.128, 14.128], [1.054, 7.273, 16.581], [6.646, 0.767, 14.356], [0.212, 9.627, 12.192], [5.818, 7.546, 14.255], [7.734, 0.242, 15.751], [0.191, 0.959, 13.292], [0.331, 6.325, 13.942]]}, "structure_after_r2SCAN": {"cell_angstrom": [10.5, 10.5, 29.0], "elements": "O O O O Si O Si O O O O O Si O O Si Si Si O Si Si O O O Si O Si O O Si O O O Si O O O O O Si Si O O Si O O O O O Si Si O O O O O O Si Si O Si O O O Si Si O O Si O O Si O Hf Hf O O O O O O O O O O O O Hf O O Hf Hf O O O Hf Hf O O Hf O Hf Hf O Hf Hf Hf Hf O O Hf O Hf O O O O O O O O O O Hf O O O O Hf Hf Hf Hf O O O O Hf O Hf O O Hf O O O Sm O O O Sm O Sm O O Ta O Sm O O O Ta O Sm O Sm O", "tags": "0100111100100001010001101111000100100000111011001000101111110001101011012121122222111221122212221112111211211122221211112111212221121222222121111111111111111111111111", "positions_angstrom": [[7.958, 3.794, 7.419], [6.35, 8.657, 9.775], [5.118, 6.359, 5.119], [9.864, 5.05, 5.868], [3.152, 9.106, 9.399], [0.515, 3.11, 9.318], [3.147, 3.877, 10.934], [7.37, 7.687, 12.199], [9.252, 0.925, 7.571], [0.346, 1.408, 5.438], [4.55, 3.25, 11.413], [6.62, 9.999, 7.433], [1.799, 3.466, 8.382], [5.679, 4.941, 7.208], [5.818, 0.955, 5.26], [3.56, 1.21, 15.143], [1.825, 1.175, 6.115], [6.845, 7.414, 10.71], [1.164, 7.209, 6.326], [4.845, 2.131, 5.811], [5.746, 4.946, 5.575], [6.347, 3.728, 9.492], [6.855, 2.043, 11.403], [1.703, 10.051, 6.121], [0.268, 3.506, 10.848], [6.005, 5.301, 14.462], [7.136, 4.473, 13.667], [6.862, 4.516, 12.028], [5.318, 7.782, 7.449], [0.31, 5.913, 6.9], [3.46, 8.271, 5.774], [1.772, 3.181, 11.552], [8.858, 8.914, 8.6], [5.643, 9.071, 8.382], [3.62, 7.69, 9.994], [2.117, 8.838, 8.2], [7.311, 4.863, 5.111], [4.976, 3.59, 5.059], [1.847, 2.175, 7.403], [2.095, 8.552, 6.601], [9.409, 7.52, 9.157], [0.095, 7.925, 10.266], [8.304, 0.536, 10.081], [9.296, 1.217, 5.941], [2.925, 4.506, 15.183], [3.086, 3.723, 9.303], [4.357, 10.012, 8.7], [9.771, 6.56, 7.926], [8.207, 6.796, 9.984], [6.4, 3.652, 7.892], [5.002, 7.804, 5.849], [8.697, 2.614, 5.365], [10.286, 4.959, 11.147], [8.28, 0.032, 5.392], [0.203, 10.469, 9.525], [10.901, 5.145, 20.128], [3.12, 5.449, 11.311], [9.228, 10.484, 8.874], [8.326, 1.401, 11.446], [4.056, 7.396, 12.73], [6.719, 10.214, 5.796], [3.318, 1.574, 5.537], [5.481, 2.404, 7.321], [9.741, 2.34, 11.431], [0.701, 9.462, 10.694], [8.514, 4.124, 5.923], [2.31, 9.74, 10.611], [6.064, 8.851, 5.171], [6.135, 3.444, 11.067], [5.598, 6.372, 10.745], [1.253, 4.799, 7.633], [4.1, 6.773, 11.253], [6.852, 3.163, 21.957], [9.027, 9.955, 19.687], [8.317, 3.161, 23.35], [10.331, 6.605, 18.02], [2.423, 1.846, 14.143], [1.599, 6.664, 21.96], [1.599, 10.168, 21.957], [1.602, 3.167, 21.967], [9.575, 10.177, 21.759], [4.363, 8.417, 23.716], [0.512, 0.938, 19.978], [2.419, 7.126, 19.033], [2.167, 9.904, 17.748], [7.169, 4.909, 23.779], [4.326, 10.178, 21.76], [1.555, 5.203, 18.554], [5.882, 1.729, 20.135], [4.361, 4.915, 23.727], [5.739, 8.412, 22.25], [8.322, 6.66, 23.349], [9.88, 9.912, 17.874], [1.924, 8.416, 23.769], [9.577, 3.164, 21.768], [5.733, 1.414, 22.249], [6.741, 8.294, 17.617], [3.046, 2.015, 16.502], [5.688, 9.138, 16.082], [10.983, 1.417, 22.252], [5.576, 8.313, 20.246], [0.952, 8.391, 18.177], [5.159, 10.27, 19.626], [7.174, 8.412, 23.775], [4.456, 6.688, 19.537], [9.086, 1.372, 17.219], [8.322, 10.165, 23.346], [4.2, 3.197, 19.535], [7.814, 7.452, 16.089], [5.297, 4.894, 20.202], [3.071, 6.664, 23.346], [6.849, 10.163, 21.96], [3.07, 3.165, 23.354], [9.609, 4.916, 23.723], [2.152, 3.234, 18.999], [1.917, 1.414, 23.778], [10.73, 3.163, 14.414], [3.636, 1.136, 19.272], [3.278, 10.133, 15.106], [8.199, 8.048, 19.205], [9.608, 1.413, 23.724], [10.6, 8.464, 20.071], [4.231, 7.053, 15.598], [9.228, 6.412, 19.762], [7.166, 1.414, 23.775], [8.204, 3.112, 17.298], [4.359, 1.417, 23.723], [1.921, 4.918, 23.781], [10.986, 8.417, 22.247], [7.341, 3.115, 19.116], [1.751, 1.255, 18.546], [10.985, 4.913, 22.255], [6.935, 10.113, 18.658], [9.576, 6.666, 21.763], [9.613, 8.418, 23.716], [4.329, 6.662, 21.763], [3.07, 10.168, 23.344], [4.326, 3.169, 21.768], [5.734, 4.91, 22.254], [5.752, 6.574, 17.964], [6.85, 6.66, 21.964], [3.608, 8.807, 16.522], [8.063, 4.898, 19.526], [8.561, 1.443, 19.188], [4.501, 8.928, 18.278], [2.466, 6.566, 14.356], [5.117, 1.582, 14.918], [0.806, 4.595, 16.749], [5.591, 3.284, 18.064], [9.471, 6.612, 12.319], [6.276, 10.004, 13.49], [9.611, 6.105, 15.826], [3.602, 5.049, 18.371], [7.23, 2.92, 14.072], [1.587, 3.2, 15.663], [0.5, 1.877, 16.882], [4.967, 4.903, 16.488], [8.525, 0.824, 12.937], [8.512, 5.298, 13.899], [1.749, 7.696, 16.325], [6.884, 0.988, 14.316], [0.253, 9.753, 12.178], [6.074, 7.823, 14.283], [8.066, 0.559, 15.691], [0.427, 1.254, 13.225], [0.261, 6.809, 14.052]]}, "notes_on_the_results": {"known_limit": "Where our DFT code holds a lanthanide's 4f shell in the core, it uses pslibrary's PAW files with an added f projector. That projector was set by agreement with VASP, so a repeat in VASP isn't wholly independent. "}, "run_times": ["melt and quench of 2 cells with the learned potential PET-MAD, 64 runs (166 atoms): 3,091 to 5,809 s each on 4 vCPUs (AMD EPYC, Intel Xeon).", "r²SCAN relaxation in our DFT code, 128 runs (166 atoms): 147 to 1,119 s each on 16 vCPUs (AMD EPYC, Intel Xeon).", "HSE06 single point in our DFT code, 4 runs (166 atoms): 480 to 665 s each on 16 vCPUs (AMD EPYC)."]}